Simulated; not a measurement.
{"material": "amorphous SiO₂/largely crystalline HfO₂ with an oxide layer of 50% Ga and 50% Nb", "family": "dipole layers between amorphous silica and largely crystalline hafnia", "design": {"dopant": "Ga", "codopant": "Nb", "share": 50}, "added_cations_1e14_per_cm2": {"Ga": 3.63, "Nb": 3.63}, "method": "Learned potentials made this structure. NEP89 quenched the two films, and PET-MAD relaxed them, and then, with every mass set to 25 u, melted the middle of the stack at 5000 K, held it at 3200 K for 4.5 ps, cooled it to 1400 K in 9 ps and then to 100 K, and relaxed it. r²SCAN at 500 eV (PAW, Γ point, dipole correction) then relaxed it for up to 12 steps, towards 0.12 eV/Å. Atoms tagged 0 stayed where the potentials put them, and those tagged 2 moved as one body. The undoped stacks' and crystalline oxides' values were calculated beforehand in the DFT code, with the same PAW files. A threshold shift is the vacuum step of a blank, which is the same stack with a layer of HfO₂, less this stack's.", "check_against_measurements": "This method missed its check: for six elements, differences between mean shifts were 0.32 V off, where 0.25 was allowed and predicting no change gives 0.44. That supports a large change's direction, and not its size. The other quantities are unchecked. No measured shift was compared for Ga. No measured shift was compared for Nb.", "limits": "There is no silicon channel, gate metal or fixed charge, and the layer was put at the interface by hand. The potentials have no explicit long-range electrostatics. PET-MAD's energies favour large dipoles more than r²SCAN's do, so it probably exaggerates differences between layers. The slab's free faces can set its gap. The melt's height is fixed by an assumed volume for each oxide, which the added thickness mostly repeats.", "note": "This is one small glass. Its step scatters from glass to glass by 0.6 to 1.2 V, depending on the layer, so only the mean of many is a prediction. A state's shares are as the DFT code divides it among the atoms, and another division would give other shares.", "zero_of_the_shifts": "The blank only adds HfO₂ to HfO₂, which should shift nothing, yet its vacuum step lies 0.26 ± 0.05 V from that of the stack with no layer, for an unknown cause. So the zero of these shifts is unsure by about that much, and those from the blank were mostly more negative than the measured ones. This layer's mean shift is negative from the blank and positive from the stack with no layer, so the calculation doesn't show which way it moves a threshold.", "threshold_shift_of_all_cells_V": {"mean": -0.053, "standard_error": 0.07, "cells": 127, "mean_from_the_stack_with_no_layer": 0.209}, "r2SCAN": {"vacuum_step_hafnia_less_silica_eV": -2.672, "slab_gap_eV": 3.131, "highest_filled_state_shares": {"O": 0.95, "Si": 0.04, "Hf": 0.0, "Nb": 0.0, "Ga": 0.01}, "lowest_empty_state_shares": {"O": 0.32, "Si": 0.0, "Hf": 0.09, "Nb": 0.58, "Ga": 0.0}, "threshold_shift_V": 0.745, "largest_force_left_eV_per_angstrom": 0.062, "dopants": {"Ga": {"effective_coordination_number": 3.75, "oxygen_bond_angstrom": 1.845, "share_of_its_oxygens_on_Si": 0.73, "share_of_its_oxygens_on_Hf": 0.33}, "Nb": {"effective_coordination_number": 4.34, "oxygen_bond_angstrom": 1.906, "share_of_its_oxygens_on_Si": 0.24, "share_of_its_oxygens_on_Hf": 0.59}}, "Si_O_Si_bridges": 39, "oxygens_on_one_Si": 18, "O_O_bonds": 0}, "structure_from_the_learned_potentials": {"cell_angstrom": [10.5, 10.5, 29.0], "elements": "O O O O Si O O Si Si Si O O Si O O O O Si Si O O O O O Si Si O Si O O O O O Si Si Si O Si Si Si Si O O O O O O Si O O O O O O O O O O Si Si Si O O Si O O Si O O O Si O O O O O Hf O O Hf O O O O Hf O O O O O O O Hf O Hf O Hf O O Hf O O Hf Hf Hf Hf O Hf Hf O O Hf O O Hf O O O O O O Hf Hf O Hf O O O O O Hf Hf Hf O O Hf O Hf O O Hf O O O O O Nb O O O O Nb O O O Nb O Ga O Ga Nb Ga O O O O Ga O", "tags": "101101000001100010010001011001010111111110001101100101011110111010010001211112222122122111112211122211121112211212122121211121121212222212211222111111111111111111111111", "positions_angstrom": [[3.699, 7.483, 10.988], [8.428, 9.501, 7.384], [1.187, 2.636, 9.574], [1.601, 5.416, 13.389], [6.46, 1.243, 5.908], [8.615, 7.142, 11.769], [7.334, 5.438, 5.625], [0.918, 10.482, 6.422], [5.293, 10.36, 8.153], [8.407, 6.592, 6.083], [3.147, 2.494, 5.991], [8.964, 1.879, 11.22], [7.286, 7.94, 11.283], [2.041, 4.934, 5.961], [6.105, 4.55, 7.875], [6.341, 0.931, 7.5], [5.054, 10.356, 9.752], [0.314, 2.493, 8.235], [7.405, 8.448, 8.08], [1.895, 9.108, 10.258], [0.814, 1.424, 7.144], [8.409, 8.034, 5.253], [5.873, 8.886, 7.691], [4.676, 5.327, 9.956], [0.693, 5.272, 6.829], [5.761, 10.15, 12.869], [4.27, 9.631, 12.443], [3.574, 0.929, 6.036], [9.287, 2.164, 8.628], [5.291, 2.789, 9.668], [3.861, 0.274, 7.512], [5.944, 1.158, 12.298], [2.281, 0.068, 5.524], [0.527, 9.276, 9.194], [0.452, 5.69, 14.459], [2.854, 4.448, 12.975], [0.098, 9.874, 15.341], [0.346, 6.387, 9.49], [8.938, 1.111, 9.81], [10.012, 0.85, 15.14], [2.161, 7.782, 11.326], [7.872, 6.982, 7.575], [10.147, 10.115, 5.474], [5.003, 0.852, 5.238], [6.944, 9.215, 12.219], [10.236, 7.894, 9.364], [0.218, 3.897, 7.494], [9.917, 2.11, 12.485], [2.462, 3.659, 11.645], [9.927, 5.966, 6.058], [1.153, 6.205, 8.056], [6.095, 6.872, 11.553], [7.592, 0.254, 5.248], [1.343, 6.518, 10.777], [3.555, 4.084, 8.002], [7.459, 0.576, 9.732], [3.982, 7.033, 14.722], [0.903, 1.614, 12.066], [1.901, 2.295, 10.988], [6.264, 4.364, 6.243], [4.684, 6.211, 11.275], [10.142, 10.485, 9.747], [9.777, 5.297, 10.012], [4.898, 4.13, 8.915], [5.766, 10.036, 14.496], [6.743, 2.852, 5.793], [3.355, 4.049, 6.376], [3.093, 1.318, 10.687], [0.94, 9.397, 7.626], [4.732, 4.597, 5.688], [8.635, 9.6, 5.775], [7.42, 8.325, 9.705], [4.534, 9.707, 21.947], [2.33, 8.716, 16.263], [4.646, 4.433, 16.253], [1.185, 8.472, 18.677], [3.12, 8.3, 18.093], [7.303, 0.961, 23.706], [2.006, 9.706, 21.74], [0.763, 2.708, 23.329], [7.303, 7.964, 23.718], [5.972, 8.17, 16.432], [7.303, 4.456, 23.713], [4.86, 4.462, 23.755], [5.33, 9.578, 19.825], [4.86, 7.956, 23.758], [4.539, 2.71, 21.942], [3.579, 1.096, 15.724], [4.922, 0.94, 20.296], [3.817, 8.255, 20.062], [0.641, 1.992, 15.418], [9.377, 5.829, 14.034], [6.008, 2.708, 23.335], [9.782, 9.707, 21.95], [5.229, 2.717, 19.49], [4.37, 9.822, 18.026], [5.394, 0.314, 16.232], [4.861, 0.96, 23.758], [7.254, 6.216, 21.757], [6.007, 9.707, 23.338], [8.617, 4.999, 20.006], [9.43, 7.93, 20.202], [0.2, 8.448, 16.678], [0.758, 6.208, 23.331], [8.504, 1.262, 18.212], [10.485, 9.762, 19.859], [6.826, 10.372, 17.927], [3.42, 7.958, 22.226], [6.003, 6.209, 23.338], [3.271, 3.193, 19.619], [8.967, 0.66, 20.093], [8.667, 7.96, 22.24], [8.758, 7.911, 16.096], [7.253, 9.709, 21.753], [6.509, 3.497, 16.562], [4.537, 6.21, 21.938], [10.116, 4.462, 23.76], [9.45, 9.618, 18.054], [2.056, 7.961, 23.704], [10.105, 6.459, 17.714], [9.783, 6.212, 21.945], [10.23, 6.1, 19.633], [7.574, 8.448, 17.63], [0.84, 7.141, 15.113], [3.423, 4.459, 22.223], [6.636, 8.046, 19.481], [7.409, 6.284, 17.795], [2.01, 2.71, 21.74], [6.759, 5.471, 15.478], [2.057, 4.455, 23.698], [6.868, 5.989, 19.699], [3.425, 0.958, 22.224], [8.671, 4.46, 22.238], [10.116, 0.96, 23.758], [9.786, 2.712, 21.946], [0.762, 9.706, 23.33], [2.008, 3.135, 17.407], [8.674, 0.959, 22.235], [2.056, 0.956, 23.694], [4.78, 2.343, 17.545], [8.723, 5.819, 16.08], [2.007, 6.214, 21.745], [10.114, 7.956, 23.762], [7.259, 2.714, 21.752], [9.387, 1.162, 13.681], [10.19, 2.506, 18.276], [8.991, 5.226, 11.837], [9.953, 3.711, 12.718], [4.042, 6.638, 17.57], [0.313, 4.81, 15.806], [1.242, 0.909, 19.738], [1.474, 2.77, 19.373], [3.079, 3.546, 14.318], [6.331, 1.933, 15.533], [8.869, 1.09, 16.279], [5.125, 6.487, 16.018], [7.08, 2.686, 18.443], [10.377, 3.179, 16.551], [0.815, 4.451, 19.894], [6.07, 1.443, 10.535], [3.335, 2.875, 16.101], [3.583, 10.147, 10.872], [4.12, 5.371, 12.558], [1.877, 8.286, 12.809], [8.543, 3.845, 16.496], [5.513, 4.666, 19.82], [2.415, 8.018, 14.512], [7.481, 4.49, 11.616]]}, "structure_after_r2SCAN": {"cell_angstrom": [10.5, 10.5, 29.0], "elements": "O O O O Si O O Si Si Si O O Si O O O O Si Si O O O O O Si Si O Si O O O O O Si Si Si O Si Si Si Si O O O O O O Si O O O O O O O O O O Si Si Si O O Si O O Si O O O Si O O O O O Hf O O Hf O O O O Hf O O O O O O O Hf O Hf O Hf O O Hf O O Hf Hf Hf Hf O Hf Hf O O Hf O O Hf O O O O O O Hf Hf O Hf O O O O O Hf Hf Hf O O Hf O Hf O O Hf O O O O O Nb O O O O Nb O O O Nb O Ga O Ga Nb Ga O O O O Ga O", "tags": "101101000001100010010001011001010111111110001101100101011110111010010001211112222122122111112211122211121112211212122121211121121212222212211222111111111111111111111111", "positions_angstrom": [[3.763, 7.603, 10.89], [8.428, 9.501, 7.384], [1.238, 2.619, 9.546], [1.832, 5.584, 13.219], [6.46, 1.243, 5.908], [8.696, 7.329, 11.78], [7.334, 5.438, 5.625], [0.918, 10.482, 6.422], [5.293, 10.36, 8.153], [8.407, 6.592, 6.083], [3.147, 2.494, 5.991], [9.038, 2.033, 11.193], [7.362, 8.076, 11.261], [2.041, 4.934, 5.961], [6.105, 4.55, 7.875], [6.341, 0.931, 7.5], [5.081, 10.357, 9.765], [0.314, 2.493, 8.235], [7.405, 8.448, 8.08], [1.927, 9.146, 10.167], [0.814, 1.424, 7.144], [8.409, 8.034, 5.253], [5.873, 8.886, 7.691], [4.731, 5.423, 9.864], [0.693, 5.272, 6.829], [5.836, 10.272, 12.885], [4.31, 9.694, 12.598], [3.574, 0.929, 6.036], [9.287, 2.164, 8.628], [5.25, 2.827, 9.726], [3.861, 0.274, 7.512], [5.912, 1.258, 12.275], [2.281, 0.068, 5.524], [0.528, 9.32, 9.187], [0.809, 6.024, 14.338], [3.027, 4.558, 12.805], [0.439, 10.196, 15.194], [0.348, 6.431, 9.466], [8.969, 1.158, 9.844], [10.234, 1.124, 15.034], [2.201, 7.839, 11.207], [7.872, 6.982, 7.575], [10.147, 10.115, 5.474], [5.003, 0.852, 5.238], [6.987, 9.342, 12.202], [10.243, 7.935, 9.368], [0.218, 3.897, 7.494], [9.994, 2.301, 12.443], [2.608, 3.723, 11.515], [9.927, 5.966, 6.058], [1.153, 6.205, 8.056], [6.162, 7.022, 11.471], [7.592, 0.254, 5.248], [1.396, 6.552, 10.721], [3.555, 4.084, 8.002], [7.496, 0.617, 9.796], [4.385, 7.395, 14.507], [0.976, 1.766, 12.076], [1.986, 2.332, 10.952], [6.264, 4.364, 6.243], [4.782, 6.334, 11.154], [10.166, 10.523, 9.791], [9.768, 5.371, 10.013], [4.898, 4.13, 8.915], [5.966, 10.244, 14.5], [6.743, 2.852, 5.793], [3.355, 4.049, 6.376], [3.127, 1.275, 10.744], [0.94, 9.397, 7.626], [4.732, 4.597, 5.688], [8.635, 9.6, 5.775], [7.488, 8.426, 9.691], [5.03, 10.125, 21.761], [2.757, 9.067, 16.069], [4.986, 4.759, 15.989], [1.621, 8.809, 18.52], [3.535, 8.637, 17.909], [7.799, 1.379, 23.521], [2.501, 10.123, 21.555], [1.259, 3.125, 23.143], [7.798, 8.381, 23.533], [6.361, 8.466, 16.365], [7.798, 4.874, 23.527], [5.355, 4.879, 23.57], [5.752, 10.006, 19.603], [5.355, 8.373, 23.572], [5.034, 3.127, 21.756], [3.907, 1.408, 15.641], [5.167, 1.347, 20.079], [4.271, 8.641, 19.866], [0.838, 2.295, 15.239], [9.733, 6.168, 13.929], [6.504, 3.126, 23.15], [10.277, 10.125, 21.764], [5.587, 3.134, 19.323], [4.715, 10.209, 17.848], [5.718, 0.684, 16.152], [5.356, 1.378, 23.572], [7.75, 6.634, 21.572], [6.502, 10.125, 23.153], [9.069, 5.427, 19.842], [9.87, 8.334, 20.035], [0.621, 8.775, 16.501], [1.253, 6.626, 23.146], [8.858, 1.669, 18.103], [10.915, 10.149, 19.658], [7.172, 10.714, 17.923], [3.915, 8.376, 22.041], [6.498, 6.626, 23.153], [3.659, 3.669, 19.39], [9.407, 1.054, 19.939], [9.162, 8.377, 22.054], [9.159, 8.245, 15.961], [7.748, 10.127, 21.568], [6.856, 3.828, 16.354], [5.032, 6.628, 21.753], [10.611, 4.879, 23.574], [9.869, 9.963, 17.907], [2.552, 8.379, 23.519], [10.516, 6.831, 17.562], [10.278, 6.629, 21.76], [10.695, 6.514, 19.466], [7.988, 8.798, 17.499], [1.288, 7.442, 14.985], [3.918, 4.877, 22.038], [7.043, 8.414, 19.36], [7.864, 6.66, 17.678], [2.505, 3.128, 21.555], [7.133, 5.825, 15.368], [2.552, 4.873, 23.512], [7.288, 6.376, 19.555], [3.92, 1.376, 22.038], [9.166, 4.878, 22.053], [10.612, 1.377, 23.572], [10.281, 3.129, 21.76], [1.257, 10.123, 23.145], [2.337, 3.465, 17.218], [9.169, 1.377, 22.05], [2.552, 1.374, 23.509], [5.153, 2.735, 17.375], [9.098, 6.162, 15.966], [2.502, 6.632, 21.559], [10.609, 8.374, 23.577], [7.754, 3.132, 21.566], [9.459, 1.367, 13.645], [10.543, 2.883, 18.125], [9.094, 5.416, 11.875], [10.062, 3.889, 12.712], [4.393, 6.938, 17.377], [0.667, 5.16, 15.699], [1.661, 1.313, 19.559], [1.871, 3.167, 19.185], [3.282, 3.709, 14.168], [6.662, 2.257, 15.35], [9.12, 1.323, 16.205], [5.478, 6.825, 15.83], [7.424, 3.068, 18.286], [10.721, 3.525, 16.385], [1.212, 4.826, 19.751], [6.079, 1.473, 10.508], [3.69, 3.201, 15.939], [3.654, 10.118, 10.938], [4.293, 5.477, 12.443], [1.975, 8.423, 12.669], [8.887, 4.165, 16.344], [5.926, 5.054, 19.724], [2.835, 8.42, 14.27], [7.553, 4.714, 11.815]]}, "run_times": ["melt and quench of 2 cells with the learned potential PET-MAD, 64 runs (168 atoms): 3,096 to 5,842 s each on 4 vCPUs (AMD EPYC, Intel Xeon).", "r²SCAN relaxation, 127 runs (168 atoms): 116 to 860 s each on 16 vCPUs (AMD EPYC, Intel Xeon).", "HSE06 single point, 4 runs (168 atoms): 423 to 811 s each on 16 vCPUs (AMD EPYC, Intel Xeon)."]}